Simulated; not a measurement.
{"guest": "O", "face": "Ru(10-10)", "about": "O on the face and between the atoms under it. That bears on whether it gathers at the face of a growing film of Ru, or is buried in it.", "coverage": "3 O atoms in the cell, or 4.3 on each nm². One goes under the face while the others stay on their sites.", "method": "Plane-wave PAW DFT in VASP 6.6.1, with its usual datasets at 450 eV. rev-vdW-DF2 made the structures, from the proposals of the learned potential PET-MAD. RPBE, BEEF-vdW and r²SCAN+rVV10 are single points on those, with all lengths scaled to each one's own lattice. The face is an ideal one, in a small cell with no other defect, and energies are electronic unless they say otherwise. The slab is Ru60, 10.0 Å thick with its lowest 18 atoms held, in a cell of 0.69 nm² by 23.7 Å. Its k-mesh is 3×3 for structures and 4×4 shifted for energies, which are extrapolated from a Gaussian smearing of 0.2 eV, and have a dipole correction. The slab's runs have no spin, and each state was tested for a magnet from one start in rev-vdW-DF2. Against rev-vdW-DF2's, lengths are +0.9% in RPBE, +0.8% in BEEF-vdW, -0.3% in r²SCAN+rVV10. A depth is measured from the surface that a ball of radius 4 Å traces as it rolls over the film's nuclei. An atom is on the face where that is negative, shallow down to 2.15 Å, and deep from there to 4.3 Å.", "search": "PET-MAD relaxed 64 layers on the lone atom's sites, and DFT 3 of them. The layer is the lowest whose atoms all stay apart and on the face. The atom that goes under is PET-MAD's most weakly bound, among those whose removal moves no other by over 0.9 Å, if there are any. PET-MAD relaxed 480 starts of that atom, on the face and under it, and found 57 minima that leave the other atoms on their sites. DFT relaxed the lowest few of each zone, and also started in up to three shallow holes where PET-MAD has no minimum. A zone's state is the lowest that ended there. Any structure in which whole planes of the film had slid was set aside, even if lower, since these values are for the unfaulted film. PET-MAD then tried 96 bands between near minima, and 48 pushes of the atom. A top is the highest saddle that DFT converged on the lowest route that was found between two states, and was followed down on both sides. A route may begin at any site on the face whose depth is less than −0.8 Å, since moves along the face are taken to be easier. A lower state or route may exist, and a hop this near the face needn't have the bulk's barrier. Last, as a test, each buried state with a film atom over 0.6 Å off its clean site was shaken at random, by about 0.08 Å an atom, and relaxed again. One such shake can miss an unstable state.", "known_errors": ["Our check against measurements, mostly quoted ones, had only lone atoms in pure metals, with no halogen and only two on a lattice site. It added the interstitials' zero-point energies. For the deepest H's energy against the enthalpy of solution in the bulk, in 14 cases (H), rev-vdW-DF2 was off by a mean 0.11 eV (24% of their mean size), and by 21% in the changes between them, which met our mark. The first figure is 42% in RPBE, 52% in BEEF-vdW and 23% in r²SCAN+rVV10. For the face's state against the deepest, beside the enthalpy of segregation, in 15 cases (C, S, Si and H), rev-vdW-DF2 was off by a mean 0.29 eV (23% of their mean size), and by 56% in the changes between them, which missed our mark. The first figure is 25% in RPBE, 25% in BEEF-vdW and 30% in r²SCAN+rVV10. Those on a lattice site were off by 0.70 eV (50%) and 0.75 eV (79%), against measurements that we had marked beforehand as weak.", "For the barriers against measured ones, most of which are of diffusion in the bulk and were set beside the inner hop's, in 15 cases (C, H, N and O), rev-vdW-DF2 was off by a mean 0.24 eV (18% of their mean size), and by 34% in the changes between them, which missed our mark. The first figure is 17% in RPBE, 19% in BEEF-vdW and 19% in r²SCAN+rVV10.", "In random samples, the differences between a case's states and tops moved by a mean 0.01 eV (1% of their mean size) and at most 0.10 eV, in 174 cases, with two more k-points each way in rev-vdW-DF2. Lone atoms' formation energies then moved by a mean 0.01 eV (1% of their mean size) and at most 0.14 eV, in 171 cases. The Bader charges' grid wasn't tested.", "Our DFT code, a second code with its own datasets, differed on the energies between states and tops by a mean 0.02 eV (1% of their mean size) and at most 0.14 eV, in 122 cases, and in r²SCAN+rVV10 by a mean 0.02 eV (1% of their mean size) and at most 0.15 eV, in 122 cases. It didn't repeat the formation energies.", "On lattice sites, a larger slab moved those differences in rev-vdW-DF2 by a mean 0.11 eV (13% of their mean size) and at most 0.53 eV, in 18 cases, and the formation energies by a mean 0.09 eV (5% of their mean size) and at most 0.59 eV, in 20 cases.", "Between the atoms, a larger slab moved those differences in rev-vdW-DF2 by a mean 0.08 eV (4% of their mean size) and at most 0.37 eV, in 9 cases, and the formation energies by a mean 0.05 eV (4% of their mean size) and at most 0.20 eV, in 9 cases.", "With three times the starts, on the same potential, 1 of 119 states and 1 of 15 tops were new or over 0.05 eV lower."], "states": {"on the face": {"mean_formation_energy_eV": {"from": "H2O less H2, in the gas", "rev-vdW-DF2": -0.45, "RPBE": -0.04, "BEEF-vdW": -0.24, "r²SCAN+rVV10": -0.46, "range": "0.42 eV, 141% of their mean size", "signs": "agree"}, "in_rev-vdW-DF2": {"depth_Å": -1.6, "height_over_the_clean_face's_outermost_atoms_Å": 1.08, "nearest_neighbours_Å": {"Ru": [1.99, 2.03, 2.06]}, "nearest_other_guest_Å": 2.94, "bader_charge_e": -0.79, "largest_move_of_a_film_atom_Å": 0.14, "strain_energy_of_the_film_without_its_guests_on_the_structures_mesh_eV": 0.27, "wavenumbers_cm-1": "318 341 535", "it_and_its_neighbours_Å": "O 0.00 0.00 1.08; Ru 1.18 1.19 0.02; Ru -0.13 -1.01 -0.68; Ru -1.47 1.09 0.14; O -2.94 0.00 1.08; O 2.59 -2.06 1.06"}}, "shallow": {"energy_over_that_on_the_face_eV": {"rev-vdW-DF2": 3.32, "RPBE": 3.39, "BEEF-vdW": 3.2, "r²SCAN+rVV10": 3.37, "range": "0.19 eV, 6% of their mean size", "signs": "agree"}, "in_rev-vdW-DF2": {"depth_Å": 0.29, "height_over_the_clean_face's_outermost_atoms_Å": -0.63, "nearest_neighbours_Å": {"Ru": [1.96, 2.02, 2.09, 2.18, 2.35]}, "nearest_other_guest_Å": 2.42, "bader_charge_e": -0.89, "largest_move_of_a_film_atom_Å": 1.09, "strain_energy_of_the_film_without_its_guests_on_the_structures_mesh_eV": 2.35, "wavenumbers_cm-1": "297 380 588", "it_and_its_neighbours_Å": "O 0.00 0.00 -0.63; Ru 0.36 1.34 0.76; Ru -1.26 -1.58 -0.67; Ru -1.23 0.57 -2.23; Ru 1.54 -1.54 -0.66; Ru 1.54 0.61 -2.29; O 1.59 -0.32 1.17; O -1.19 -2.63 1.09"}}, "deep": {"energy_over_that_on_the_face_eV": {"rev-vdW-DF2": 3.85, "RPBE": 3.86, "BEEF-vdW": 3.78, "r²SCAN+rVV10": 3.88, "range": "0.10 eV, 3% of their mean size", "signs": "agree"}, "in_rev-vdW-DF2": {"depth_Å": 2.61, "height_over_the_clean_face's_outermost_atoms_Å": -2.99, "nearest_neighbours_Å": {"Ru": [1.89, 1.91, 1.92, 1.92]}, "nearest_other_guest_Å": 5.85, "bader_charge_e": -0.92, "largest_move_of_a_film_atom_Å": 0.35, "strain_energy_of_the_film_without_its_guests_on_the_structures_mesh_eV": 2.21, "wavenumbers_cm-1": "606 631 709", "it_and_its_neighbours_Å": "O 0.00 0.00 -2.99; Ru 0.01 -1.89 -2.98; Ru 0.00 0.71 -4.77; Ru -1.51 0.72 -2.05; Ru 1.53 0.69 -2.07; O -1.40 3.84 1.19; O -4.04 1.66 1.12"}}}, "barriers": {"rates": "By transition-state theory for one atom, at kT/h over the highest in free energy of the top and the two states, with no tunnelling or count of equivalent paths. Only that atom vibrates, harmonically and as in rev-vdW-DF2, with modes under 50 cm⁻¹ raised to that. At a top it has the two modes across its own motion.", "°C": [200, 300, 400], "from the face to the shallow state": {"route": "PET-MAD's route has 3 saddles, of which DFT tried the highest 1. DFT tried the tops of 2 routes.", "inward": {"barrier_eV": {"rev-vdW-DF2": 3.34, "RPBE": 3.39, "BEEF-vdW": 3.2, "r²SCAN+rVV10": 3.4, "range": "0.20 eV, 6% of their mean size"}, "rev-vdW-DF2_zero_point_change_to_the_top_eV": -0.02, "rev-vdW-DF2_prefactor_at_300_°C_per_s": "6.8e+12", "log10_rate_constant_per_s": {"rev-vdW-DF2": [-22.6, -16.4, -12.0], "RPBE": [-23.2, -16.8, -12.3], "BEEF-vdW": [-21.2, -15.1, -10.9], "r²SCAN+rVV10": [-23.2, -16.9, -12.4], "range": [2.0, 1.8, 1.5]}}, "outward": {"barrier_eV": {"rev-vdW-DF2": 0.02, "RPBE": 0.0, "BEEF-vdW": 0.0, "r²SCAN+rVV10": 0.03, "range": "0.03 eV, of values near zero"}, "rev-vdW-DF2_zero_point_change_to_the_top_eV": -0.02, "rev-vdW-DF2_prefactor_at_300_°C_per_s": "7.2e+12", "log10_rate_constant_per_s": {"rev-vdW-DF2": [12.9, 12.9, 12.9], "RPBE": [13.0, 13.1, 13.1], "BEEF-vdW": [13.0, 13.1, 13.1], "r²SCAN+rVV10": [12.8, 12.8, 12.9], "range": [0.2, 0.3, 0.2]}}, "top_in_rev-vdW-DF2": {"depth_Å": 0.2, "height_over_the_clean_face's_outermost_atoms_Å": -0.55, "nearest_neighbours_Å": {"Ru": [1.98, 2.02, 2.13, 2.15, 2.4]}, "nearest_other_guest_Å": 2.47, "bader_charge_e": -0.89, "largest_move_of_a_film_atom_Å": 1.14, "strain_energy_of_the_film_without_its_guests_on_the_structures_mesh_eV": 2.45, "wavenumbers_cm-1": "312 562", "it_and_its_neighbours_Å": "O 0.00 0.00 -0.55; Ru 0.33 1.44 0.77; Ru -1.29 -1.55 -0.67; Ru 1.51 -1.50 -0.69; Ru -1.23 0.60 -2.21; Ru 1.52 0.64 -2.29; O 1.59 -0.04 1.34; O -1.21 -2.60 1.09"}, "minima_on_its_two_sides_in_rev-vdW-DF2": {"outer": {"is": "with a further guest on another site", "depth_Å": -1.51, "eV_against_the_top_on_the_structures_mesh": -2.4}, "inner": {"is": "shallow", "depth_Å": 0.3, "eV_against_the_top_on_the_structures_mesh": -0.02}}}, "from the shallow state to the deep state": {"route": "PET-MAD's route has 12 saddles, of which DFT tried the highest 4. DFT tried the tops of 2 routes.", "inward": {"no_single_barrier_or_rate": "In rev-vdW-DF2 on the structures' mesh, the route passes a minimum 3.17 eV under this state, at a depth of -1.6 Å, from which it has to climb 5.13 eV. That minimum would hold the atom, and the top's height wouldn't give the time that this way takes.", "top_over_this_state_eV": {"rev-vdW-DF2": 1.96, "RPBE": 1.85, "BEEF-vdW": 1.92, "r²SCAN+rVV10": 2.07, "range": "0.22 eV, 11% of their mean size"}}, "outward": {"no_single_barrier_or_rate": "In rev-vdW-DF2 on the structures' mesh, the route passes a minimum 3.71 eV under this state, at a depth of -1.6 Å, from which it has to climb 3.24 eV. That minimum would hold the atom, and the top's height wouldn't give the time that this way takes.", "top_over_this_state_eV": {"rev-vdW-DF2": 1.43, "RPBE": 1.38, "BEEF-vdW": 1.34, "r²SCAN+rVV10": 1.56, "range": "0.22 eV, 15% of their mean size"}}, "top_in_rev-vdW-DF2": {"depth_Å": 2.91, "height_over_the_clean_face's_outermost_atoms_Å": -3.39, "nearest_neighbours_Å": {"Ru": [1.88, 1.88, 1.91]}, "nearest_other_guest_Å": 4.98, "bader_charge_e": -0.93, "largest_move_of_a_film_atom_Å": 0.41, "strain_energy_of_the_film_without_its_guests_on_the_structures_mesh_eV": 2.21, "wavenumbers_cm-1": "617 692", "it_and_its_neighbours_Å": "O 0.00 0.00 -3.39; Ru -0.87 0.89 -4.79; Ru 0.82 0.88 -1.95; Ru -0.78 -1.69 -2.94; O 3.32 3.92 1.15; O 0.65 1.71 1.24"}, "minima_on_its_two_sides_in_rev-vdW-DF2": {"outer": {"is": "deep", "depth_Å": 3.22, "eV_against_the_top_on_the_structures_mesh": -0.83}, "inner": {"is": "deep", "depth_Å": 2.64, "eV_against_the_top_on_the_structures_mesh": -1.24}}}}, "doubts": ["Some of these results are doubtful; see the notes after them."], "notes_on_the_results": {"doubts": ["The top before the shallow state is mainly a motion of other atoms than the one that goes in, so its prefactors are rough."]}, "run_times": ["rev-vdW-DF2 single points on a crystal at several volumes in VASP (2 atoms): 370 s on 16 vCPUs (AMD EPYC).", "RPBE single points on a crystal at several volumes in VASP (2 atoms): 45 s on 16 vCPUs (AMD EPYC).", "BEEF-vdW single points on a crystal at several volumes in VASP (2 atoms): 384 s on 16 vCPUs (AMD EPYC).", "r²SCAN+rVV10 single points on a crystal at several volumes in VASP (2 atoms): 132 s on 16 vCPUs (AMD EPYC).", "a search with the learned potential PET-MAD, 9 runs (60 to 63 atoms): 21 to 4,000 s each on 16 vCPUs (AMD EPYC, Intel Xeon).", "rev-vdW-DF2 relaxation of a slab in VASP, with the learned potential PET-MAD choosing the steps, 23 runs (60 to 63 atoms): 836 to 7,209 s each on 16 vCPUs (AMD EPYC, Intel Xeon).", "rev-vdW-DF2 single point on a slab in VASP, with Bader's charges by critic2, 10 runs (60 to 63 atoms): 862 to 1,594 s each on 16 vCPUs (AMD EPYC, Intel Xeon).", "RPBE, BEEF-vdW and r²SCAN+rVV10 single points on a slab in VASP, 6 runs (60 to 63 atoms): 2,669 to 5,066 s each on 16 vCPUs (AMD EPYC, Intel Xeon).", "rev-vdW-DF2 test for spin in VASP (60 atoms): 1,815 s on 16 vCPUs (AMD EPYC).", "rev-vdW-DF2 test for spin, force constants of a guest, and single point without it in VASP, 5 runs (63 atoms): 3,835 to 6,661 s each on 16 vCPUs (AMD EPYC, Intel Xeon).", "rev-vdW-DF2 search for a saddle in VASP, with the learned potential PET-MAD choosing the steps, 8 runs (63 atoms): 2,476 to 5,080 s each on 16 vCPUs (AMD EPYC, Intel Xeon).", "rev-vdW-DF2 relaxations from a saddle's two sides in VASP, with the learned potential PET-MAD choosing the steps, 2 runs (63 atoms): 4,647 to 6,735 s each on 16 vCPUs (AMD EPYC, Intel Xeon).", "rev-vdW-DF2 relaxation of a molecule, and its single points in four functionals, in VASP, 2 runs (2 to 3 atoms): 132 to 209 s each on 16 vCPUs (AMD EPYC)."]}